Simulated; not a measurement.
{"series": "A monolayer of GeSe", "what_changes": "the biaxial strain", "about": "These values are gathered from the members' own records, and the series may have further members that aren't given here. A pair of members is compared in the methods that have both. The methods disagree on it if two put it in opposite orders, each by more than any stated margin, and it's otherwise too close to tell if one is within that margin. Signs are counted likewise. A percentage is null where the mean size is within the margin. Agreement between methods doesn't show that they're right.", "quantities": [{"quantity": "the size of the polarisation along x, in pC/m", "methods_and_checks": ["Plane-wave PAW DFT in VASP, for free-standing layers with static nuclei, each in its method's own structure. Any values in HSE06 or the RPA are instead single points on the r²SCAN+rVV10 structures. Each layer's type of structure is assumed, and it may never have been made in that form. The layer has two puckered planes, in a rectangular cell of 4 atoms. Its polar shift is the metals' along x (armchair), against the chalcogens that they face across the layer. The barrier is the top of the path over the polar form, with that form's lattice held. A free lattice could instead turn its polar axis by way of the form with the shift along the diagonal, which lies far lower. Polarisations, energies and gaps weren't checked against measurements. r²SCAN+rVV10's polar displacements are 21% off those measured in bulk crystals."], "members": [{"member": "−4% strain", "note": "In r²SCAN+rVV10 and r²SCAN another form lies lower. Its own record lists a doubt.", "r²SCAN+rVV10": 517.0, "r²SCAN": 539.0, "HSE06": 510.0}, {"member": "−2% strain", "note": "In r²SCAN+rVV10 and r²SCAN another form lies lower. In PBEsol and LDA its energies are single points with 20×20 k-points, which is finer than in most cases. Its own record lists a doubt.", "r²SCAN+rVV10": 505.0, "r²SCAN": 525.0, "PBEsol": 241.0, "LDA": 240.0, "HSE06": 499.0}, {"member": "−1% strain", "note": "In r²SCAN+rVV10 and r²SCAN another form lies lower. In PBEsol and LDA its energies are single points with 20×20 k-points, which is finer than in most cases. Its own record lists a doubt.", "r²SCAN+rVV10": 499.0, "r²SCAN": 519.0, "PBEsol": 266.0, "LDA": 265.0, "HSE06": 494.0}, {"member": "0% strain", "note": "In r²SCAN+rVV10 and r²SCAN another form lies lower. In PBEsol and LDA its energies are single points with 20×20 k-points, which is finer than in most cases. Its own record lists a doubt.", "r²SCAN+rVV10": 494.0, "r²SCAN": 513.0, "PBEsol": 285.0, "LDA": 284.0, "HSE06": 489.0}, {"member": "+1% strain", "note": "In r²SCAN+rVV10 and r²SCAN another form lies lower. Its own record lists a doubt.", "r²SCAN+rVV10": 488.0, "r²SCAN": 506.0, "PBEsol": 300.0, "LDA": 300.0, "HSE06": 483.0}, {"member": "+2% strain", "note": "In r²SCAN+rVV10 and r²SCAN another form lies lower. Its own record lists a doubt.", "r²SCAN+rVV10": 483.0, "r²SCAN": 500.0, "PBEsol": 312.0, "LDA": 312.0, "HSE06": 478.0}, {"member": "+4% strain", "note": "In r²SCAN+rVV10 and r²SCAN another form lies lower. Its own record lists a doubt.", "r²SCAN+rVV10": 472.0, "r²SCAN": 488.0, "PBEsol": 328.0, "LDA": 328.0, "HSE06": 467.0}], "agreement": {"margin": 2.0, "all methods": {"on_each_member's_sign": {"agree": 7, "disagree": 0}, "on_each_pair's_order": {"agree": 6, "disagree": 15}}, "r²SCAN against r²SCAN+rVV10": {"on_each_member's_sign": {"agree": 7, "disagree": 0}, "on_each_pair's_order": {"agree": 21, "disagree": 0}, "mean_difference": 18.9, "mean_absolute_difference_as_percent_of_the_mean_size": 3.8, "mean_absolute_difference_in_changes_between_members_as_percent_of_their_mean_size": 13.7}, "HSE06 against r²SCAN+rVV10": {"on_each_member's_sign": {"agree": 7, "disagree": 0}, "on_each_pair's_order": {"agree": 21, "disagree": 0}, "mean_difference": -5.43, "mean_absolute_difference_as_percent_of_the_mean_size": 1.1, "mean_absolute_difference_in_changes_between_members_as_percent_of_their_mean_size": 4.2}, "PBEsol against r²SCAN+rVV10": {"on_each_member's_sign": {"agree": 6, "disagree": 0}, "on_each_pair's_order": {"agree": 0, "disagree": 15}, "mean_difference": -202.0, "mean_absolute_difference_as_percent_of_the_mean_size": 41.1, "mean_absolute_difference_in_changes_between_members_as_percent_of_their_mean_size": 368.5}, "LDA against r²SCAN+rVV10": {"on_each_member's_sign": {"agree": 6, "disagree": 0}, "on_each_pair's_order": {"agree": 0, "disagree": 15}, "mean_difference": -202.0, "mean_absolute_difference_as_percent_of_the_mean_size": 41.2, "mean_absolute_difference_in_changes_between_members_as_percent_of_their_mean_size": 372.6}}}, {"quantity": "the barrier to uniform reversal with the lattice held, in meV per cell", "methods_and_checks": ["Plane-wave PAW DFT in VASP, for free-standing layers with static nuclei, each in its method's own structure. Any values in HSE06 or the RPA are instead single points on the r²SCAN+rVV10 structures. Each layer's type of structure is assumed, and it may never have been made in that form. The layer has two puckered planes, in a rectangular cell of 4 atoms. Its polar shift is the metals' along x (armchair), against the chalcogens that they face across the layer. The barrier is the top of the path over the polar form, with that form's lattice held. A free lattice could instead turn its polar axis by way of the form with the shift along the diagonal, which lies far lower. Polarisations, energies and gaps weren't checked against measurements. r²SCAN+rVV10's polar displacements are 21% off those measured in bulk crystals."], "members": [{"member": "−4% strain", "note": "In r²SCAN+rVV10 and r²SCAN another form lies lower. Its own record lists a doubt.", "r²SCAN+rVV10": 276.05, "r²SCAN": 381.56, "HSE06": 263.52}, {"member": "−2% strain", "note": "In r²SCAN+rVV10 and r²SCAN another form lies lower. In PBEsol and LDA its energies are single points with 20×20 k-points, which is finer than in most cases. Its own record lists a doubt.", "r²SCAN+rVV10": 341.16, "r²SCAN": 448.52, "PBEsol": 9.45, "LDA": 7.82, "HSE06": 316.22}, {"member": "−1% strain", "note": "In r²SCAN+rVV10 and r²SCAN another form lies lower. In PBEsol and LDA its energies are single points with 20×20 k-points, which is finer than in most cases. Its own record lists a doubt.", "r²SCAN+rVV10": 367.58, "r²SCAN": 475.33, "PBEsol": 15.95, "LDA": 13.43, "HSE06": 341.53}, {"member": "0% strain", "note": "In r²SCAN+rVV10 and r²SCAN another form lies lower. In PBEsol and LDA its energies are single points with 20×20 k-points, which is finer than in most cases. Its own record lists a doubt.", "r²SCAN+rVV10": 391.85, "r²SCAN": 500.38, "PBEsol": 22.8, "LDA": 19.46, "HSE06": 366.29}, {"member": "+1% strain", "note": "In r²SCAN+rVV10 and r²SCAN another form lies lower. Its own record lists a doubt.", "r²SCAN+rVV10": 414.46, "r²SCAN": 523.29, "PBEsol": 29.98, "LDA": 25.8, "HSE06": 390.04}, {"member": "+2% strain", "note": "In r²SCAN+rVV10 and r²SCAN another form lies lower. Its own record lists a doubt.", "r²SCAN+rVV10": 435.27, "r²SCAN": 544.08, "PBEsol": 36.97, "LDA": 31.99, "HSE06": 411.92}, {"member": "+4% strain", "note": "In r²SCAN+rVV10 and r²SCAN another form lies lower. Its own record lists a doubt.", "r²SCAN+rVV10": 471.76, "r²SCAN": 580.17, "PBEsol": 50.99, "LDA": 44.51, "HSE06": 451.4}], "agreement": {"margin": 0.5, "all methods": {"on_each_member's_sign": {"agree": 7, "disagree": 0}, "on_each_pair's_order": {"agree": 21, "disagree": 0}}, "r²SCAN against r²SCAN+rVV10": {"on_each_member's_sign": {"agree": 7, "disagree": 0}, "on_each_pair's_order": {"agree": 21, "disagree": 0}, "mean_difference": 108.0, "mean_absolute_difference_as_percent_of_the_mean_size": 28.0, "mean_absolute_difference_in_changes_between_members_as_percent_of_their_mean_size": 1.7}, "HSE06 against r²SCAN+rVV10": {"on_each_member's_sign": {"agree": 7, "disagree": 0}, "on_each_pair's_order": {"agree": 21, "disagree": 0}, "mean_difference": -22.5, "mean_absolute_difference_as_percent_of_the_mean_size": 5.8, "mean_absolute_difference_in_changes_between_members_as_percent_of_their_mean_size": 6.4}, "PBEsol against r²SCAN+rVV10": {"on_each_member's_sign": {"agree": 6, "disagree": 0}, "on_each_pair's_order": {"agree": 15, "disagree": 0}, "mean_difference": -376.0, "mean_absolute_difference_as_percent_of_the_mean_size": 93.1, "mean_absolute_difference_in_changes_between_members_as_percent_of_their_mean_size": 68.4}, "LDA against r²SCAN+rVV10": {"on_each_member's_sign": {"agree": 6, "disagree": 0}, "on_each_pair's_order": {"agree": 15, "disagree": 0}, "mean_difference": -380.0, "mean_absolute_difference_as_percent_of_the_mean_size": 94.1, "mean_absolute_difference_in_changes_between_members_as_percent_of_their_mean_size": 72.1}}}, {"quantity": "the energy with no polar shift over the polar form's, on that form's lattice, in meV per cell", "methods_and_checks": ["Plane-wave PAW DFT in VASP, for free-standing layers with static nuclei, each in its method's own structure. Any values in HSE06 or the RPA are instead single points on the r²SCAN+rVV10 structures. Each layer's type of structure is assumed, and it may never have been made in that form. The layer has two puckered planes, in a rectangular cell of 4 atoms. Its polar shift is the metals' along x (armchair), against the chalcogens that they face across the layer. The barrier is the top of the path over the polar form, with that form's lattice held. A free lattice could instead turn its polar axis by way of the form with the shift along the diagonal, which lies far lower. Polarisations, energies and gaps weren't checked against measurements. r²SCAN+rVV10's polar displacements are 21% off those measured in bulk crystals."], "members": [{"member": "−4% strain", "note": "In r²SCAN+rVV10 and r²SCAN another form lies lower. Its own record lists a doubt.", "r²SCAN+rVV10": 346.89, "r²SCAN": 510.74, "HSE06": 334.78}, {"member": "−2% strain", "note": "In r²SCAN+rVV10 and r²SCAN another form lies lower. In PBEsol and LDA its energies are single points with 20×20 k-points, which is finer than in most cases. Its own record lists a doubt.", "r²SCAN+rVV10": 450.55, "r²SCAN": 625.62, "PBEsol": 9.35, "LDA": 7.69, "HSE06": 428.76}, {"member": "−1% strain", "note": "In r²SCAN+rVV10 and r²SCAN another form lies lower. In PBEsol and LDA its energies are single points with 20×20 k-points, which is finer than in most cases. Its own record lists a doubt.", "r²SCAN+rVV10": 503.46, "r²SCAN": 682.6, "PBEsol": 17.98, "LDA": 15.4, "HSE06": 473.45}, {"member": "0% strain", "note": "In r²SCAN+rVV10 and r²SCAN another form lies lower. In PBEsol and LDA its energies are single points with 20×20 k-points, which is finer than in most cases. Its own record lists a doubt.", "r²SCAN+rVV10": 556.0, "r²SCAN": 737.56, "PBEsol": 29.52, "LDA": 25.92, "HSE06": 518.86}, {"member": "+1% strain", "note": "In r²SCAN+rVV10 and r²SCAN another form lies lower. Its own record lists a doubt.", "r²SCAN+rVV10": 604.09, "r²SCAN": 787.56, "PBEsol": 45.46, "LDA": 41.07, "HSE06": 564.92}, {"member": "+2% strain", "note": "In r²SCAN+rVV10 and r²SCAN another form lies lower. Its own record lists a doubt.", "r²SCAN+rVV10": 651.11, "r²SCAN": 836.08, "PBEsol": 62.51, "LDA": 56.95, "HSE06": 611.06}, {"member": "+4% strain", "note": "In r²SCAN+rVV10 and r²SCAN another form lies lower. Its own record lists a doubt.", "r²SCAN+rVV10": 742.88, "r²SCAN": 927.83, "PBEsol": 105.12, "LDA": 97.1, "HSE06": 702.68}], "agreement": {"margin": 0.5, "all methods": {"on_each_member's_sign": {"agree": 7, "disagree": 0}, "on_each_pair's_order": {"agree": 21, "disagree": 0}}, "r²SCAN against r²SCAN+rVV10": {"on_each_member's_sign": {"agree": 7, "disagree": 0}, "on_each_pair's_order": {"agree": 21, "disagree": 0}, "mean_difference": 179.0, "mean_absolute_difference_as_percent_of_the_mean_size": 32.5, "mean_absolute_difference_in_changes_between_members_as_percent_of_their_mean_size": 5.2}, "HSE06 against r²SCAN+rVV10": {"on_each_member's_sign": {"agree": 7, "disagree": 0}, "on_each_pair's_order": {"agree": 21, "disagree": 0}, "mean_difference": -31.5, "mean_absolute_difference_as_percent_of_the_mean_size": 5.7, "mean_absolute_difference_in_changes_between_members_as_percent_of_their_mean_size": 7.7}, "PBEsol against r²SCAN+rVV10": {"on_each_member's_sign": {"agree": 6, "disagree": 0}, "on_each_pair's_order": {"agree": 15, "disagree": 0}, "mean_difference": -540.0, "mean_absolute_difference_as_percent_of_the_mean_size": 92.3, "mean_absolute_difference_in_changes_between_members_as_percent_of_their_mean_size": 67.8}, "LDA against r²SCAN+rVV10": {"on_each_member's_sign": {"agree": 6, "disagree": 0}, "on_each_pair's_order": {"agree": 15, "disagree": 0}, "mean_difference": -544.0, "mean_absolute_difference_as_percent_of_the_mean_size": 93.0, "mean_absolute_difference_in_changes_between_members_as_percent_of_their_mean_size": 69.9}}}, {"quantity": "the polar shift along x, in Å", "methods_and_checks": ["Plane-wave PAW DFT in VASP, for free-standing layers with static nuclei, each in its method's own structure. Any values in HSE06 or the RPA are instead single points on the r²SCAN+rVV10 structures. Each layer's type of structure is assumed, and it may never have been made in that form. The layer has two puckered planes, in a rectangular cell of 4 atoms. Its polar shift is the metals' along x (armchair), against the chalcogens that they face across the layer. The barrier is the top of the path over the polar form, with that form's lattice held. A free lattice could instead turn its polar axis by way of the form with the shift along the diagonal, which lies far lower. Polarisations, energies and gaps weren't checked against measurements. r²SCAN+rVV10's polar displacements are 21% off those measured in bulk crystals."], "members": [{"member": "−4% strain", "note": "In r²SCAN+rVV10 and r²SCAN another form lies lower. Its own record lists a doubt.", "r²SCAN+rVV10": 0.462, "r²SCAN": 0.529}, {"member": "−2% strain", "note": "In r²SCAN+rVV10 and r²SCAN another form lies lower. In PBEsol and LDA its energies are single points with 20×20 k-points, which is finer than in most cases. Its own record lists a doubt.", "r²SCAN+rVV10": 0.518, "r²SCAN": 0.588, "PBEsol": 0.176, "LDA": 0.166}, {"member": "−1% strain", "note": "In r²SCAN+rVV10 and r²SCAN another form lies lower. In PBEsol and LDA its energies are single points with 20×20 k-points, which is finer than in most cases. Its own record lists a doubt.", "r²SCAN+rVV10": 0.547, "r²SCAN": 0.617, "PBEsol": 0.211, "LDA": 0.2}, {"member": "0% strain", "note": "In r²SCAN+rVV10 and r²SCAN another form lies lower. In PBEsol and LDA its energies are single points with 20×20 k-points, which is finer than in most cases. Its own record lists a doubt.", "r²SCAN+rVV10": 0.577, "r²SCAN": 0.648, "PBEsol": 0.245, "LDA": 0.233}, {"member": "+1% strain", "note": "In r²SCAN+rVV10 and r²SCAN another form lies lower. Its own record lists a doubt.", "r²SCAN+rVV10": 0.606, "r²SCAN": 0.678, "PBEsol": 0.28, "LDA": 0.266}, {"member": "+2% strain", "note": "In r²SCAN+rVV10 and r²SCAN another form lies lower. Its own record lists a doubt.", "r²SCAN+rVV10": 0.636, "r²SCAN": 0.708, "PBEsol": 0.313, "LDA": 0.299}, {"member": "+4% strain", "note": "In r²SCAN+rVV10 and r²SCAN another form lies lower. Its own record lists a doubt.", "r²SCAN+rVV10": 0.696, "r²SCAN": 0.772, "PBEsol": 0.38, "LDA": 0.364}], "agreement": {"margin": 0.01, "all methods": {"on_each_member's_sign": {"agree": 7, "disagree": 0}, "on_each_pair's_order": {"agree": 21, "disagree": 0}}, "r²SCAN against r²SCAN+rVV10": {"on_each_member's_sign": {"agree": 7, "disagree": 0}, "on_each_pair's_order": {"agree": 21, "disagree": 0}, "mean_difference": 0.0711, "mean_absolute_difference_as_percent_of_the_mean_size": 12.3, "mean_absolute_difference_in_changes_between_members_as_percent_of_their_mean_size": 3.3}, "PBEsol against r²SCAN+rVV10": {"on_each_member's_sign": {"agree": 6, "disagree": 0}, "on_each_pair's_order": {"agree": 15, "disagree": 0}, "mean_difference": -0.329, "mean_absolute_difference_as_percent_of_the_mean_size": 55.2, "mean_absolute_difference_in_changes_between_members_as_percent_of_their_mean_size": 14.8}, "LDA against r²SCAN+rVV10": {"on_each_member's_sign": {"agree": 6, "disagree": 0}, "on_each_pair's_order": {"agree": 15, "disagree": 0}, "mean_difference": -0.342, "mean_absolute_difference_as_percent_of_the_mean_size": 57.3, "mean_absolute_difference_in_changes_between_members_as_percent_of_their_mean_size": 11.3}}}, {"quantity": "the gap, in eV", "methods_and_checks": ["Plane-wave PAW DFT in VASP, for free-standing layers with static nuclei, each in its method's own structure. Any values in HSE06 or the RPA are instead single points on the r²SCAN+rVV10 structures. Each layer's type of structure is assumed, and it may never have been made in that form. The layer has two puckered planes, in a rectangular cell of 4 atoms. Its polar shift is the metals' along x (armchair), against the chalcogens that they face across the layer. The barrier is the top of the path over the polar form, with that form's lattice held. A free lattice could instead turn its polar axis by way of the form with the shift along the diagonal, which lies far lower. Polarisations, energies and gaps weren't checked against measurements. r²SCAN+rVV10's polar displacements are 21% off those measured in bulk crystals."], "members": [{"member": "−4% strain", "note": "In r²SCAN+rVV10 and r²SCAN another form lies lower. Its own record lists a doubt.", "r²SCAN+rVV10": 0.824, "r²SCAN": 1.104, "HSE06": 1.068}, {"member": "−2% strain", "note": "In r²SCAN+rVV10 and r²SCAN another form lies lower. In PBEsol and LDA its energies are single points with 20×20 k-points, which is finer than in most cases. Its own record lists a doubt.", "r²SCAN+rVV10": 1.221, "r²SCAN": 1.474, "PBEsol": 0.52, "PBEsol with spin–orbit coupling": 0.492, "LDA": 0.474, "HSE06": 1.491}, {"member": "−1% strain", "note": "In r²SCAN+rVV10 and r²SCAN another form lies lower. In PBEsol and LDA its energies are single points with 20×20 k-points, which is finer than in most cases. Its own record lists a doubt.", "r²SCAN+rVV10": 1.405, "r²SCAN": 1.642, "PBEsol": 0.691, "PBEsol with spin–orbit coupling": 0.663, "LDA": 0.639, "HSE06": 1.692}, {"member": "0% strain", "note": "In r²SCAN+rVV10 and r²SCAN another form lies lower. In PBEsol and LDA its energies are single points with 20×20 k-points, which is finer than in most cases. Its own record lists a doubt.", "r²SCAN+rVV10": 1.577, "r²SCAN": 1.799, "PBEsol": 0.867, "PBEsol with spin–orbit coupling": 0.84, "LDA": 0.807, "HSE06": 1.878}, {"member": "+1% strain", "note": "In r²SCAN+rVV10 and r²SCAN another form lies lower. Its own record lists a doubt.", "r²SCAN+rVV10": 1.736, "r²SCAN": 1.944, "PBEsol": 0.978, "PBEsol with spin–orbit coupling": 0.969, "LDA": 0.928, "HSE06": 2.051}, {"member": "+2% strain", "note": "In r²SCAN+rVV10 and r²SCAN another form lies lower. Its own record lists a doubt.", "r²SCAN+rVV10": 1.883, "r²SCAN": 1.988, "PBEsol": 1.056, "PBEsol with spin–orbit coupling": 1.047, "LDA": 1.012, "HSE06": 2.21}, {"member": "+4% strain", "note": "In r²SCAN+rVV10 and r²SCAN another form lies lower. Its own record lists a doubt.", "r²SCAN+rVV10": 1.83, "r²SCAN": 1.873, "PBEsol": 1.201, "PBEsol with spin–orbit coupling": 1.191, "LDA": 1.155, "HSE06": 2.201}], "agreement": {"margin": 0.02, "all methods": {"on_each_member's_sign": {"agree": 7, "disagree": 0}, "on_each_pair's_order": {"agree": 19, "disagree": 2}}, "r²SCAN against r²SCAN+rVV10": {"on_each_member's_sign": {"agree": 7, "disagree": 0}, "on_each_pair's_order": {"agree": 20, "disagree": 1}, "mean_difference": 0.193, "mean_absolute_difference_as_percent_of_the_mean_size": 12.9, "mean_absolute_difference_in_changes_between_members_as_percent_of_their_mean_size": 21.9}, "HSE06 against r²SCAN+rVV10": {"on_each_member's_sign": {"agree": 7, "disagree": 0}, "on_each_pair's_order": {"agree": 20, "disagree": 0, "too_close_to_tell": 1}, "mean_difference": 0.302, "mean_absolute_difference_as_percent_of_the_mean_size": 20.2, "mean_absolute_difference_in_changes_between_members_as_percent_of_their_mean_size": 11.1}, "PBEsol against r²SCAN+rVV10": {"on_each_member's_sign": {"agree": 6, "disagree": 0}, "on_each_pair's_order": {"agree": 14, "disagree": 1}, "mean_difference": -0.723, "mean_absolute_difference_as_percent_of_the_mean_size": 45.0, "mean_absolute_difference_in_changes_between_members_as_percent_of_their_mean_size": 24.6}, "PBEsol with spin–orbit coupling against r²SCAN+rVV10": {"on_each_member's_sign": {"agree": 6, "disagree": 0}, "on_each_pair's_order": {"agree": 14, "disagree": 1}, "mean_difference": -0.742, "mean_absolute_difference_as_percent_of_the_mean_size": 46.1, "mean_absolute_difference_in_changes_between_members_as_percent_of_their_mean_size": 23.3}, "LDA against r²SCAN+rVV10": {"on_each_member's_sign": {"agree": 6, "disagree": 0}, "on_each_pair's_order": {"agree": 14, "disagree": 1}, "mean_difference": -0.773, "mean_absolute_difference_as_percent_of_the_mean_size": 48.0, "mean_absolute_difference_in_changes_between_members_as_percent_of_their_mean_size": 24.6}}}]}